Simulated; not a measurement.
{"property": "adsorption energy", "adsorbate": "NH3", "adsorbate_name": "ammonia", "adsorbate_formula": "H3N", "surface": "TiN(111), with a full layer of NH in the places of the next N", "series": ["Adsorption of the hydrides of C, N, O and F on TiN(111), with a full layer of NH in the places of the next N, changing the element", "Adsorption of the hydrides of group 15 on TiN(111), with a full layer of NH in the places of the next N, changing the element", "Adsorption of ammonia and the methylamines on TiN(111), with a full layer of NH in the places of the next N, changing the number of methyl groups", "Adsorption of ammonia and the primary amines, RNH2, on TiN(111), with a full layer of NH in the places of the next N, changing the group R", "Adsorption of NHx on TiN(111), with a full layer of NH in the places of the next N, changing the number of H", "Adsorption of NH3 on NHx-ended nitrides, changing the nitride", "Adsorption of NH3 on TiN(111), changing how the surface is ended"], "definition": "The energy of the slab with one adsorbate, less those of the relaxed clean slab and the free adsorbate, so that a negative one means binding. It has no zero-point, thermal or spin–orbit term.", "method": "Plane-wave PAW DFT, with a dipole correction and Gaussian smearing of 0.2 eV, extrapolated to none. r²SCAN+rVV10 relaxed the slabs at a cutoff of 570 eV with a shifted 2×2 mesh, and their energies are single points with a shifted 3×3 mesh. rev-vdW-DF2 and vdW-DF2 each relaxed the lowest structure and its references again, with no search of its own (so a looser form may be lower in it) and with the slab scaled to its own lattice, at 510 eV (570 for vdW-DF2). The free adsorbate is in a box, at Γ with 0.01 eV of smearing. The DFT code's cutoffs are the middle of a smooth edge, and its single points have its search for lower electronic states. The slab's runs have no spin.", "slab": "The slab was cut from the bulk crystal, with 7 atomic layers, of which 4 are Ti. The lowest 3 are held at the bulk's places. A held layer of O covers its back. Its cell has 48 Ti, 48 N, 12 H and 12 O, and one adsorbate on one side, which is 1.08 per nm².", "search": "The learned potential PET-MAD with D3 and another learned potential proposed poses from 208 starts and 48 further moves. DFT took a few steps in 10 trials, and went on to relax 4. The search was for the whole molecule, and didn't look for its reactions, whose products may lie much lower. Starts were put in contact, so a barrier may lie between the gas and a structure here.", "known_errors": "This sort of face wasn't checked against measurements. On others r²SCAN+rVV10 mostly bound small adsorbates too strongly, with mean errors of 23% for atoms, radicals and CO on bare metals, 31% for other molecules there and 41% on bare conducting compounds. Against the RPA on its own structures, on Cu, Ru, Mo and TiN, r²SCAN+rVV10 bound molecules more strongly by 0.42 eV on average (44%, in 38 cases), and atoms and radicals by 0.45 eV (12%, in 17). rev-vdW-DF2 did so by 21% and 13%. In 70 random cases, two searches that were at least as thorough as this one differed by over 0.05 eV in five (by up to 1.2 eV, or about 50%), and in a sixth only one of them found a minimum with the molecule whole. So a lower structure is missed in a few per cent or more. In 25 cases, 1.3 to 2 times the area moved the energy by 0.02 eV on average (1%), and 0.19 at most. On ten metallic faces two more held layers moved CO's and O's energies by 0.06 eV on average (2%), and by 0.13 at most.", "notes": ["The full, ordered layer is an idealised ending."], "adsorption_energy_eV": {"r²SCAN+rVV10": -0.23, "rev-vdW-DF2": -0.2, "vdW-DF2": -0.2}, "agreement": "The 3 functionals agree on the sign. They span 0.03 eV, or 13% of r²SCAN+rVV10's value.", "in_r²SCAN+rVV10": {"geometry": {"about": "A bond here is a distance within 0.4 Å of the sum of two covalent radii, or 0.3 Å with H.", "binding": "No atom of it is within bonding distance of the surface. It accepts 1 hydrogen bond.", "hydrogen_bonds_ang": [{"surface N–H···N": 2.36}], "height_of_its_lowest_N_over_the_outermost_N_ang": 2.85, "its_most_changed_bonds_free_and_adsorbed_ang": {"N–H": [[1.013, 1.017], [1.013, 1.014], [1.013, 1.013]]}, "largest_move_in_the_slab_but_for_H_ang": {"Ti": 0.02}, "shortest_distance_to_its_periodic_images_ang": 8.81}, "parts_of_the_energy_eV": {"straining_the_slab": 0.03, "straining_the_adsorbate": 0.0, "joining_the_two_in_those_shapes": -0.26}, "rVV10's_term_within_the_whole_eV": -0.11, "bader_charges_e": {"net_on_the_adsorbate's_atoms": -0.01, "at_its_closest_bonds_before_and_after": {"surface H (which had bonds to 1 N)": [0.35, 0.39], "adsorbate N (which had bonds to 3 H)": [-1.05, -1.09]}}, "dipole_of_the_free_adsorbate_debye": 1.5, "work_function_clean_and_covered_eV": [2.49, 2.58], "vibrations": {"about": "Harmonic and unscaled. The slab is fixed. Modes against the surface are rough, and those under 100 cm⁻¹ aren't listed.", "free_per_cm": [3594, 3594, 3467, 1668, 1667, 1039], "adsorbed_per_cm": [3581, 3550, 3430, 1666, 1655, 1052, 329, 215, 114, 108], "change_of_zero_point_energy_on_adsorption_eV": 0.05}, "other_relaxed_structures": [{"binding": "No atom of it is within bonding distance of the surface, and it has no ordinary hydrogen bond.", "energy_from_the_same_zero_eV": -0.23}], "structure": {"about": "In Å, from the slab's nearest atom, with z along the outward normal.", "cell_ang": [[10.347, 0.0, 0.0], [-5.174, 8.961, 0.0], [0.0, 0.0, 27.0]], "adsorbate": ["N -0.70 1.87 1.85", "H -0.94 1.56 0.91", "H 0.24 1.53 2.02", "H -1.31 1.37 2.49"], "nearest_atoms_of_the_slab": ["H 0.00 0.00 0.00", "H -2.79 1.67 0.00", "H -0.08 3.21 0.00", "N -0.05 0.13 -1.00", "N -2.64 1.63 -1.00", "N -0.05 3.13 -1.01", "H 2.55 1.63 0.01", "Ti -1.78 0.14 -2.06", "Ti 0.81 1.63 -2.06", "Ti -1.77 3.12 -2.08", "H -2.65 -1.38 0.01", "H -2.62 4.58 0.01", "N 2.54 1.63 -1.00", "N -2.64 -1.36 -1.00"]}}, "as_the_other_functionals_relaxed_it": {"rev-vdW-DF2": {"lattice_longer_by_percent": 0.1, "distance_from_its_H_to_H_ang": 2.08}, "vdW-DF2": {"lattice_longer_by_percent": 2.5, "distance_from_its_H_to_H_ang": 2.24}}, "orbital_levels_from_the_vacuum_eV": {"about": "An empty level within 1.2 eV of the vacuum is left out.", "r²SCAN+rVV10": {"free_adsorbate": {"highest_filled": -6.49}}}, "runs_below": "They are those on the slab with its adsorbate, and any that ran out of memory. The references' had like inputs, and are left out with their warnings. The first steps were stopped after six on purpose, which the DFT code can call a failure.", "run_times": ["relaxations with a learned potential, and not DFT (124 atoms): 8 s on one shared H100.", "search for poses with the learned potential PET-MAD-S 1.6.0 and D3 (124 atoms): 1,442 s on 16 vCPUs (AMD EPYC).", "r²SCAN+rVV10 first steps from several poses in the DFT code, 3 runs (124 atoms): 416 to 978 s each on 8 vCPUs (AMD EPYC).", "r²SCAN+rVV10 relaxation, 3 runs (124 atoms): 85 to 302 s each on 8 vCPUs (AMD EPYC).", "r²SCAN+rVV10 forces at displaced structures, for vibrations, in the DFT code (124 atoms): 1,913 s on 8 vCPUs (AMD EPYC).", "r²SCAN+rVV10 single point, 3 runs (124 atoms): 306 to 584 s each on 8 vCPUs (AMD EPYC).", "rev-vdW-DF2 relaxation (124 atoms): 289 s on 8 vCPUs (AMD EPYC).", "rev-vdW-DF2 single point (124 atoms): 117 s on 8 vCPUs (AMD EPYC).", "vdW-DF2 relaxation (124 atoms): 418 s on 8 vCPUs (AMD EPYC).", "vdW-DF2 single point (124 atoms): 139 s on 8 vCPUs (AMD EPYC)."]}